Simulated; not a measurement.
{"formula": "YTiO3F", "space_group": "C2/m", "property": "Seebeck coefficient against doping and temperature", "of": {"carriers": "holes"}, "method": {"name": "Boltzmann equation at a constant relaxation time, on r²SCAN's bands with spin–orbit coupling", "program": "The DFT code and BoltzTraP2 26.3.1", "known_error": "In our only tests with gaps over 1 eV in r²SCAN, on three oxides and TiCoSb, whose gaps reach 2.2 eV, it fell short of all 14 measured coefficients, typically by a third. Our checks add no k-points between the lines that a note describes, so a value can occasionally be off by several times what they show, above all where many bands cross near an edge, as in a supercell."}, "notes": ["Each mass is that of one parabolic band with as many holes and the same conductivity or Seebeck coefficient.", "While one sign of carrier conducts, the coefficient depends on how the relaxation time changes with energy, and not on its length. The second set of values has scattering in proportion to the density of states, which in doped crystals missed measurements by more, nearly always falling short, and sometimes had the wrong sign.", "Doping only moves the Fermi level in the static crystal's bands, which is crude at 10²¹ per cm³. Phonon drag and polarons are left out, and whether the crystal can be so doped or so heated isn't calculated.", "The remaining notes are on the crystal's structure and ground state.", "In a wide-gap oxide of Ti, V, Nb, Ta, Mo or W, the gap in r²SCAN is typically 0 to 15% below the measured edge of absorption, by our tests."], "caution": "Some of these results are doubtful; see the notes after them.", "values": {"net_doping_per_cm3": [1e+18, 1e+19, 1e+20, 1e+21], "seebeck_coefficient_microvolt_per_K": {"300 K": [770, 572, 374, 180], "600 K": [836, 638, 440, 242], "900 K": [870, 671, 473, 274]}, "seebeck_coefficient_with_scattering_by_density_of_states_microvolt_per_K": {"300 K": [735, 536, 338, 141], "600 K": [809, 610, 412, 216], "900 K": [852, 654, 456, 259]}, "seebeck_coefficient_by_axis_microvolt_per_K": {"best conducting": {"300 K": [756, 558, 360, 166], "600 K": [827, 628, 430, 233], "900 K": [862, 664, 465, 267]}, "second": {"300 K": [808, 609, 410, 209], "600 K": [851, 653, 454, 255], "900 K": [879, 681, 482, 284]}, "third": {"300 K": [870, 672, 477, 304], "600 K": [922, 724, 525, 324], "900 K": [920, 722, 523, 322]}}, "conductivity_over_relaxation_time_1e18_per_ohm_m_s": {"300 K": [0.0072, 0.072, 0.71, 6.5], "600 K": [0.0047, 0.047, 0.46, 4.4], "900 K": [0.0034, 0.034, 0.34, 3.3]}, "conductivity_over_relaxation_time_by_axis_1e18_per_ohm_m_s": {"best conducting": {"300 K": [0.016, 0.16, 1.6, 14], "600 K": [0.0094, 0.094, 0.93, 8.6], "900 K": [0.0067, 0.067, 0.66, 6.3]}, "second": {"300 K": [0.0054, 0.054, 0.54, 5.5], "600 K": [0.0043, 0.043, 0.42, 4.1], "900 K": [0.0033, 0.033, 0.33, 3.2]}, "third": {"300 K": [0.00021, 0.0021, 0.021, 0.22], "600 K": [0.00032, 0.0032, 0.032, 0.33], "900 K": [0.00032, 0.0032, 0.032, 0.33]}}, "fermi_level_below_the_valence_band_top_eV": {"300 K": [-0.18, -0.12, -0.06, 0.01], "600 K": [-0.41, -0.3, -0.18, -0.05], "900 K": [-0.66, -0.49, -0.31, -0.12]}, "conductivity_mass_in_electron_masses": {"300 K": [3.9, 3.9, 4.0, 4.4], "600 K": [6.1, 6.1, 6.1, 6.5], "900 K": [8.2, 8.2, 8.2, 8.6]}, "seebeck_mass_in_electron_masses": {"300 K": [8.5, 8.5, 8.5, 8.1], "600 K": [7.1, 7.1, 7.1, 6.9], "900 K": [6.1, 6.1, 6.1, 6.0]}, "highest_power_factor_over_relaxation_time_1e10_W_per_m_K2_s": {"300 K": 21, "600 K": 26, "900 K": 25}, "doping_at_that_power_factor_per_cm3": {"300 K": 1e+21, "600 K": 1e+21, "900 K": 1e+21}, "seebeck_coefficient_at_that_power_factor_microvolt_per_K": {"300 K": 180, "600 K": 242, "900 K": 274}, "gap_of_these_bands_eV": 3.97}, "structure": {"cell": {"a": 9.974, "b": 3.73, "c": 9.06, "beta": 105.25}, "sites": [["Y", "4i", 0.2376, 0, 0.1812], ["Ti", "4i", 0.384, 0, 0.5801], ["O", "4i", 0.1736, 0, 0.4306], ["O", "4i", 0.3625, 0, 0.779], ["O", "4i", 0.4256, 0, 0.3678], ["F", "4i", 0.1595, 0, 0.9232]], "relaxed_in": "r²SCAN", "starting_structure": "a calculated one, made by putting other elements into a structure from the Materials Project or the Crystallography Open Database and relaxing it with the learned potential PET-OMat"}, "ground_state": {"method": "r²SCAN", "program": "dft", "energy_above_hull_meV_per_atom": 38, "magnetic_order": "none"}, "notes_on_the_results": {"notes": ["The bands have a gap of 3.97 eV, against a gap of 3.97 eV without spin–orbit coupling.", "Within 0.3 eV of their top, the valence bands have maxima at a point near k = (0.19, 0.3, −0.46) (2 valleys), at the zone-boundary point k = (0.5, 0.5, −0.5) (2 valleys, 0.03 eV lower), at a point near k = (0.29, 0.36, −0.08) (4 valleys, 0.08 eV lower), at a point near k = (0.83, 0.13, 0.21) (2 valleys, 0.19 eV lower) and further off at other points. Here k is in the reciprocal axes of the conventional cell. Valleys with a barrier of under 15 meV between them count as one. Where two bands cross, the interpolation can make the crossing look like a valley.", "The sums count the calculated bands' states within 1.2 eV of the band edges, with BoltzTraP2's limit on the Fermi function's argument (fd._FD_XMAX) set to 60. For the second set, our script finds the mean squared velocity at each energy in bins of 0.005 meV, on up to eight randomly shifted k-meshes.", "BoltzTraP2 interpolated the bands from 2,257 k-points that symmetry leaves distinct, and misses further points near the edges by about 1 meV. The crystal's lattice planes lie up to 8.7 Å apart, so each k-point near a band edge was put on a line of 16 across the zone, at right angles to those planes. As a check, the sums were repeated with lines of half as many, and with a Fourier series that is smoother from one line to the next, each time with other random shifts. That changes the given tables of Seebeck coefficients and conductivities by 1% or less, with a coefficient's size taken as at least 86 μV/K and at most 500.", "The values without an axis are for grains of all orientations side by side. In so low a symmetry the axes are the conductivity's principal ones, which are found anew at each doping and temperature. It can conduct under 5% as well along the third as it does at best, so the coefficient there is of little use.", "The highest power factor is sought among the dopings of 10¹⁷ to 10²¹ per cm³ that give the coefficient the carriers' own sign, and leave the Fermi level within 0.5 eV of the gap. At 300, 600 and 900 K it is still rising at one of those limits."]}, "run_times": {"this_property": ["r²SCAN+SOC single point with band energies, 2 runs (12 atoms, 72 k-points): 15 s (bands at 69 k-points) and 18 s (bands at 189 k-points) on 16 vCPUs (AMD EPYC).", "r²SCAN+SOC single point with band energies, 9 runs (12 atoms, 72 k-points): from 26 s to 2.2 min (both of those: bands at 228 k-points) on 16 vCPUs (Intel Xeon), summing to 6.8 min.", "BoltzTraP2, band interpolation and Boltzmann transport, 3 runs (12 atoms, 13 bands): from 29 s (1,133 irreducible k-points) to 58 s (2,257 irreducible k-points) on 4 vCPUs, summing to 2.3 min.", "BoltzTraP2, band interpolation and search for valleys (12 atoms, 13 bands, 218 irreducible k-points): 3 s on 4 vCPUs (AMD EPYC).", "Together these used 2.1 vCPU-hours."]}}